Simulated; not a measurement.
{"formula": "Cu2(PO4)F", "space_group": "C2/c", "property": "barrier to an ion's migration", "of": {"ion": "Cu", "charge": 2, "mechanism": "vacancy", "path": "the easiest that leads in all three directions"}, "method": {"name": "r²SCAN in a supercell, on paths from nudged elastic bands in the learned potential PET-OMat", "program": "The DFT code, with UPET 0.3.1 and ASE 3.30 for the paths", "known_error": "For doubly charged ions in magnets we have compared only two barriers with measurements, and r²SCAN+U was within the measured range for Co in CoO, and 0.4 eV above it for Ni in NiO, where half of that came from a saddle that ended in a higher electronic state."}, "notes": ["The barrier is the least energy, above the lowest form of one isolated vacancy, at which the hops that were found join into one network in three directions. The energy to make the vacancy, its binding to other defects, and zero-point motion are left out.", "The supercell has 128 atoms and repeats every 11.7 Å, with the crystal's lattice held. The vacancy is made by removing Cu²⁺, against a uniform background charge, so no polaron goes with it.", "The potential's own figures come from structures that the learned potential PET-OMat relaxed and DFT didn't. The potential was trained on PBE, and has no notion of charge.", "The limiting hop is that of DFT's path, and needn't be the one that sets the potential's own barrier.", "An element's sites are numbered in the order in which the structure lists them.", "The search follows a limited number of forms and hops, and can miss a lower path.", "Fixed settings of the search for hops, unless a run says otherwise: BFGS relaxes the defect's forms to 0.015 eV/Å or for 150 steps, whichever comes first. Each hop is first relaxed halfway along, in up to 5 of the roomiest ways past the atoms in between. Only hops that may bear on a barrier, and a few more, get a band, by one of those ways. Another way gets one only if its middle lies below that band's top, so a lower way can be missed. A band starts with 5 to 9 images between its ends, and has springs of 1 eV/Å² and the improved tangent. FIRE moves it to 0.3 eV/Å or for 25 steps, and then, with its top image climbing and looser limits for the others, to 0.04 eV/Å or for 80 steps. A band that passes a resting place is split there. A top image that hasn't settled is then moved on its own, by BFGS. A hop is given up if its ends relax to other places, if over 0.12 eV/Å is left on its top image, or if an atom jumps over 2.2 Å between images. In a larger cell BFGS relaxes each form and saddle to 0.01 eV/Å or for 110 steps, with a saddle kept from moving along its unstable mode, or along its band if none is found. It counts as lost there if its fastest atom's distance to one of its 4 nearest neighbours changes by over 0.3 Å. Any band still running 120 minutes into the search is stopped, and so is any relaxation at 180 minutes.", "Fixed settings of the denser bands in PET-OMat: up to 12 hops that still have no saddle, and may decide the easiest path or the barrier that was asked for, get such bands from two starts, and keep the lower. Those have 7 to 35 images between their ends, whatever number the run has set, and springs of 5 eV/Å². FIRE moves them whole for up to 250 steps, and only then do their top images climb, by BFGS. They are given up 220 minutes into the search, and in this potential the search's other two limits on time are 180 minutes longer than usual.", "Fixed settings of DFT's correction of a hop: it takes up to 10 quasi-Newton steps, which start from the potential's force constants and move no atom over 0.2 Å. They end once the next is predicted to change the energy by under 0.02 eV, or 0.06 after the last that is allowed, and that change is added. A saddle whose first forces reach 0.15 eV/Å (rms) is also tested by a step off it, if any step is left.", "The remaining notes are on the crystal's structure and ground state.", "r²SCAN can choose the wrong magnetic order, or give one to a crystal that really has none."], "caution": "Some of these results are doubtful; see the notes after them.", "values": {"barrier_in_all_three_directions_eV": 0.99, "hops_calculated_in_DFT": [{"between": "Cu1 and Cu2", "length_Å": 3.88, "saddle_above_the_lowest_form_eV": 0.76}, {"between": "Cu2 and Cu2", "length_Å": 3.38, "direction": "in the ac plane", "saddle_above_the_lowest_form_eV": 0.89}, {"between": "Cu1 and Cu1", "length_Å": 3.37, "saddle_above_the_lowest_form_eV": 0.95}, {"between": "Cu2 and Cu2", "length_Å": 3.28, "saddle_above_the_lowest_form_eV": 0.99}, {"between": "Cu1 and Cu2", "length_Å": 3.79, "saddle_above_the_lowest_form_eV": 1.06}, {"between": "Cu1 and Cu1", "length_Å": 3.54, "saddle_above_the_lowest_form_eV": 1.08}, {"between": "Cu1 and Cu2", "length_Å": 3.21, "saddle_above_the_lowest_form_eV": 1.26}], "energy_above_the_lowest_form_eV": {"Cu1": 0.0, "Cu2": 0.08}, "neighbours_of_the_moving_ion": {"at_the_limiting_saddle": "2 O at 1.79 Å and 1 F at 2.26 Å", "nearest_other_atom_there": "O at 2.29 Å", "nearest_O_there_had_they_not_moved": "1.47 to 1.53 Å", "nearest_O_when_it_is_on_its_lattice_site": "3 at 1.90 to 2.03 Å"}, "by_the_learned_potential_alone": {"barrier_in_all_three_directions_without_size_correction_eV": 0.87, "energies_along_the_limiting_hop_without_size_correction_eV": [0.04, 0.42, 0.93, 0.87, 0.73, 0.27, 0.04], "limiting_hop_bows_by_Å": 0.5}}, "structure": {"cell": {"a": 12.71, "b": 6.179, "c": 10.051, "beta": 119.2}, "sites": [["Cu", "8f", 0.0618, 0.2422, 0.0026], ["Cu", "8f", 0.1524, 0.3832, 0.3489], ["P", "8f", 0.1717, 0.1082, 0.8013], ["O", "8f", 0.0769, 0.0738, 0.6349], ["O", "8f", 0.137, 0.3046, 0.8679], ["O", "8f", 0.1824, 0.0853, 0.402], ["O", "8f", 0.2041, 0.3466, 0.1889], ["F", "8f", 0.0256, 0.3794, 0.4042]], "relaxed_in": "r²SCAN", "starting_structure": "a measured one from the Crystallography Open Database"}, "ground_state": {"method": "r²SCAN", "program": "dft", "energy_above_hull_meV_per_atom": 0, "magnetic_order": "antiferromagnetic"}, "notes_on_the_results": {"notes": ["As the potential relaxes it in this supercell, without DFT, the vacancy is lowest at Cu1. It is 0.04 eV higher at Cu2.", "The barrier isn't corrected for the strain between the defect and its periodic copies, which is often worth 0.1 eV. The potential's correction, from a cell of 256 atoms (12.4 Å), wasn't applied, since its energies shift there against each other by up to 0.22 eV, which is more than strain would explain, so the cell's size may matter more than usual. With the larger cell's energies, the potential's own barrier would go from 0.87 to 0.80 eV. No elastic band was run there, and its forms and saddles were only relaxed again, so one of them may have turned into another. By a sum over point charges, the charge's interaction with its copies makes the barrier too high by about 0.4 eV divided by the static permittivity, which wasn't calculated.", "The supercell's net moment is 1.0 μB with the vacancy at rest, and 1.0 at the saddle, where the moving Cu has 0.6. Each was started from one pattern of spins, and other states of the spins or orbitals, which weren't searched, could shift the barrier. Hops that differ only in the spins of their two sites count as one, so another of them may be lower.", "On the potential's vacancy and saddle, r²SCAN found forces of 0.16 eV/Å (rms). Relaxing them in r²SCAN moved atoms by up to 0.19 Å. That took 2 steps for the vacancy and 2 steps for the saddle.", "Of 13 candidate hops, the potential has a finished band for 9. With no correction for the cell's size, it has the limiting hop's top at 0.93 eV. The lowest hops that this calculation left to the potential are one from Cu1 to Cu2, of 3.98 Å, with its top at 1.08 eV; one from Cu1 to Cu2, of 3.29 Å, at 1.13 eV. Those with no finished band include one from Cu1 to Cu2, of 4.71 Å, whose roughly relaxed middle lies at 1.27 eV.", "The easiest path, which crosses the crystal along [201], takes 0.95 eV, by a calculation that rests partly on structures which only the potential relaxed.", "For such a defect a potential can be much farther from DFT than for a simple ion in a salt. To the potential this lattice is squeezed, with a mean pressure of 4.7 GPa, which can shift its own values. PET-OMat takes no spins as input, and learned mostly from parallel ones.", "In the supercell the potential has 0.69 eV for the saddle that limits its own easiest path, and on the same structures, with no atom moved, a second potential, MACE-MPA-0, has 0.56 eV.", "The remaining notes are on the crystal's structure and ground state.", "Without a U, the gap in r²SCAN of a compound with moments on an open d shell can be several times too narrow."]}, "run_times": {"this_property": ["The learned potential PET-OMat, relaxations and nudged elastic bands for a vacancy's hops, then single points of the smaller cell in MACE-MPA-0 (127 atoms, at least 9 paths, minima and saddles relaxed again with 255 atoms): 15 min on 16 vCPUs (Intel Xeon).", "The learned potential PET-OMat, finite-difference Hessian to precondition DFT's steps, 9 runs (127 atoms): 2.0 to 2.5 min each on 4 vCPUs (AMD EPYC), summing to 21 min.", "r²SCAN single point, 33 runs (127 atoms, 1 k-point, spin-polarised, charged cell): 26 to 41 s each on 16 vCPUs, summing to 18 min.", "Together these used 10 vCPU-hours."]}}